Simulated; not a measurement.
{"formula": "Nb2FePdSn2", "space_group": "I-42d", "property": "Raman spectrum", "method": {"name": "harmonic modes at Γ, from force constants, Born charges and Raman tensors by perturbation theory in r²SCAN, with Placzek's formula for a powder's areas at 532 nm and 300 K, off resonance", "program": "The DFT code, with our own scripts for the modes, their symmetries and their areas", "known_error": "In our tests on 40 insulators, half of 110 measured Raman lines were met within 1.4%, and nine in ten within 7%; the line of largest area was the one that is measured strongest in 8 of 10 crystals (whose spectra we took from memory), and no efficiency was set against a measured one."}, "notes": ["Strongest means of largest area. Widths aren't calculated, and a narrow line may stand taller.", "Stability away from Γ wasn't calculated.", "The values leave out spin–orbit coupling.", "The remaining notes are on the crystal's structure and ground state.", "r²SCAN puts the magnetic metals Cr, Fe and Co too low in energy beside many of their compounds, so one that has been made can seem unstable, most of all where that element is among its competing phases.", "In an intermetallic compound, boride, carbide or silicide of a transition metal, the gap in r²SCAN can be too wide as well as too narrow."], "caution": "Some of these results are doubtful; see the notes after them.", "structure": {"cell": {"a": 6.101, "c": 12.091}, "sites": [["Nb", "8d", 0.2289, 0.25, 0.125], ["Fe", "4a", 0, 0, 0], ["Pd", "4b", 0, 0, 0.5], ["Sn", "8d", 0.7554, 0.25, 0.125]], "relaxed_in": "r²SCAN", "starting_structure": "a calculated one from the Open Quantum Materials Database"}, "values": {"lines_allowed_by_symmetry": 20, "strongest_line_cm-1": 197, "strongest_line_percent_of_area": 24, "strongest_line_efficiency_1e-9_per_cm_per_sr": 8800, "total_efficiency_1e-9_per_cm_per_sr": 37000, "lines": [{"frequency_cm-1": 96, "symmetry": "B2", "area_percent_of_strongest": 38, "kinetic_energy_and_motion": "Sn 61%, Nb 24%"}, {"frequency_cm-1": 100, "symmetry": "E", "area_percent_of_strongest": 6, "kinetic_energy_and_motion": "Sn 58%, Nb 22%"}, {"frequency_cm-1": 106, "symmetry": "B1", "area_percent_of_strongest": 8, "kinetic_energy_and_motion": "Sn 63%, Nb 21%"}, {"frequency_cm-1": 119, "symmetry": "A1", "area_percent_of_strongest": 1, "kinetic_energy_and_motion": "Sn 65%, Nb 35%"}, {"frequency_cm-1": 134, "symmetry": "E", "area_percent_of_strongest": 13, "kinetic_energy_and_motion": "Sn 69%, Pd 24%"}, {"frequency_cm-1": 162, "symmetry": "B2", "area_percent_of_strongest": 18, "kinetic_energy_and_motion": "Nb 54%, Pd 40%"}, {"frequency_cm-1": 168, "symmetry": "E", "area_percent_of_strongest": 32, "kinetic_energy_and_motion": "Nb 68%, Sn 15%"}, {"frequency_cm-1": 169, "symmetry": "B1", "area_percent_of_strongest": "<1", "kinetic_energy_and_motion": "Pd 56%, Nb 40%"}, {"frequency_cm-1": 174, "symmetry": "E", "area_percent_of_strongest": 14, "kinetic_energy_and_motion": "Nb 51%, Pd 41%"}, {"frequency_cm-1": 194, "symmetry": "B2", "area_percent_of_strongest": 66, "kinetic_energy_and_motion": "Sn 50%, Nb 47%"}, {"frequency_cm-1": 197, "symmetry": "E", "area_percent_of_strongest": 100, "kinetic_energy_and_motion": "Nb 52%, Sn 39%"}, {"frequency_cm-1": 208, "symmetry": "E", "area_percent_of_strongest": 4, "kinetic_energy_and_motion": "Pd 55%, Sn 23%"}, {"frequency_cm-1": 230, "symmetry": "B2", "area_percent_of_strongest": 3, "kinetic_energy_and_motion": "Fe 58%, Sn 29%"}, {"frequency_cm-1": 232, "symmetry": "E", "area_percent_of_strongest": 7, "kinetic_energy_and_motion": "Nb 39%, Sn 35%, Pd 26%"}, {"frequency_cm-1": 237, "symmetry": "B1", "area_percent_of_strongest": "<1", "kinetic_energy_and_motion": "Nb 39%, Sn 33%, Pd 27%"}, {"frequency_cm-1": 239, "symmetry": "B2", "area_percent_of_strongest": 10, "kinetic_energy_and_motion": "Nb 35%, Pd 28%, Fe 19%"}, {"frequency_cm-1": 239, "symmetry": "A1", "area_percent_of_strongest": 50, "kinetic_energy_and_motion": "Nb 65%, Sn 35%"}, {"frequency_cm-1": 244, "symmetry": "E", "area_percent_of_strongest": 9, "kinetic_energy_and_motion": "Fe 72%"}, {"frequency_cm-1": 266, "symmetry": "E", "area_percent_of_strongest": 34, "kinetic_energy_and_motion": "Fe 82%"}, {"frequency_cm-1": 267, "symmetry": "B1", "area_percent_of_strongest": "<1", "kinetic_energy_and_motion": "Fe 91%"}], "optical_modes_by_where_symmetry_allows_them": {"Raman": "2A1 + 4B1", "Raman and infrared": "5B2 + 9E", "neither Raman nor infrared": "4A2"}, "mean_electronic_permittivity": 24.53}, "ground_state": {"method": "r²SCAN", "program": "dft", "energy_above_hull_meV_per_atom": 48, "magnetic_order": "none"}, "notes_on_the_results": {"notes": ["The line at 194 cm⁻¹ is 66% as strong as the strongest, so the calculation's error could make them change places.", "With a least direct gap of only 0.81 eV in r²SCAN, the Raman strengths are rough, and in our test a gap of 1.2 eV gave ZnO the wrong strongest line. They grow fast as a gap narrows, so any error in the gap shows in them, and a laser of 2.33 eV that is near the real gap, or above it, gives other strengths, by resonance.", "Polar modes are given at their transverse frequencies, with only the Raman area that is scattered within about 15 cm⁻¹ of those. Their longitudinal and oblique waves scatter at other frequencies, up to 308 cm⁻¹, and are left out of the lines, the total and the shares."]}, "run_times": {"this_property": ["r²SCAN DFPT Γ-point phonons, permittivity and Born charges with their ground state (12 atoms, 5×5×5 k-mesh, 8×8×8 k-mesh for the density and further k-points of its own for the field's response): 3.0 min on 16 vCPUs (Intel Xeon).", "r²SCAN DFPT Raman tensors and χ⁽²⁾ with their ground state (12 atoms, 4×4×4 k-mesh, 8×8×8 k-mesh for the density and further k-points of its own for the field's response): 11 min on 16 vCPUs (Intel Xeon).", "Together these used 3.8 vCPU-hours."]}}